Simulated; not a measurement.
{"title": "Selective deposition: binding and first reactions of Si₂Cl₆ [hexachlorodisilane] on bare W(110)", "notation": "A star marks what is bound to the surface. SiCl₃ is trichlorosilyl.", "series": [{"series": "Selective deposition: Si₂Cl₆ [hexachlorodisilane] on each surface", "what_changes": "the surface"}, {"series": "Selective deposition: each precursor on bare W(110)", "what_changes": "the precursor"}], "method": {"slab": "The slab was cut from the bulk crystal, with 4 atomic layers. The lowest 2 are held at the bulk's places. For this record DFT relaxed all but the 32 held atoms of the slab's 64 (W₆₄), in a periodic cell of 10.95 by 10.95 Å at 109° (1.13 nm²) that is 27.5 Å high.", "dft": "Plane-wave PAW DFT, with a cutoff of 510 eV (around which the plane waves fade out), a 3×3 mesh of k-points centred on Γ, Gaussian smearing of 0.2 eV and a dipole correction. Each gas is one molecule in a box, at the same cutoff. Structures were converged on r²SCAN+rVV10's own forces, to 0.03 eV/Å unless a doubt says otherwise, by our optimiser, in which a learned potential only chooses the next point. Each energy is then a single point with a search for lower electronic states, magnetic ones included. The values in optB88-vdW, rev-vdW-DF2 and RPBE are such single points on r²SCAN+rVV10's structures, and not those methods' own minima or saddles. RPBE has no dispersion term, so can put a state that dispersion binds, as it does a large adsorbed molecule, far too high.", "search_for_poses": "Poses of the whole molecule were proposed by the learned potential PET-MAD-S 1.6.0 and another learned potential, from 240 starts and by brief heating. DFT relaxed 6 of the lowest. The bound state is the lowest that stayed whole, of those and of the reactions' own starts, and a lower one may exist.", "search_for_reactions": "The sorts of reaction were chosen by rule, from the molecule's groups and the face's sites. Each was searched with the potential PET-MAD (PET-MAD-S 1.6, learned from r²SCAN without spin), with D3(BJ) added, from many docked starts at a few sites of each kind and from the lowest poses, by climbing from half-made bonds and by driving them. DFT followed the likeliest paths of the likeliest sorts, going by their tops and by how firmly their products are held. A product is its own path's, where one was joined, and a lower one may lie at another site. A saddle has a negative curvature in DFT, and was followed down on both sides. No barrier was searched for between the gas, the bound state and a path's own start. A lower path, or another reaction altogether, may exist.", "warnings": "The optimiser's points go through the program's interface for dynamics, which can warn of a trajectory's energy whenever the search jumps to an unrelated structure. A real change of electronic state at a given structure shows against its single point, and is then listed as a doubt.", "states": "All of these are r²SCAN+rVV10's, unless a key names another method. An atom's number is its place in the cell, and a bonded neighbour is any atom within about 1.3 times the sum of the covalent radii, which at a saddle can be a mere contact. Energies count from the surface before the step, with any arriving gas far away. An imaginary wavenumber is from DFT's curvature along a direction that the optimiser's model gave, so its size is a lower limit. Bader's charges are left out where their basins were doubtful, and on a slab with covalent bonds between like atoms, where their signs can mislead. Löwdin's are on another scale, and are too positive by the electrons that their orbitals miss, as their mean shows. Where a molecule has no bound empty level, its LUMO is a state of its box. A d band's centre is taken from 10 eV below the Fermi level to 5 eV above. The dipole is the whole cell's, and is positive where its positive end is on top. Lists of vibrations hold the other atoms still, and so can give a smaller imaginary one. Positions are those of the molecule and the atoms that hold it, with the vacuum along +z."}, "known_errors": ["This method's transition states missed our check against measurements: r²SCAN+rVV10 put 18 of 19, mostly of small molecules on silicon and metals, lower against the gas than experiments do, and was off by 0.38 eV on average (76% of their mean size, or 3.7 decades in a rate at 250 °C), and rev-vdW-DF2 by 0.30 eV (59%). A second check judged r²SCAN+rVV10's mean errors by pass marks that we fixed beforehand. Its measurements are mostly of small molecules, and its desorptions mostly of weakly bound ones, near 200 K. The 55 free-energy barriers to desorption from metals were 22% off, mostly too high, which passes, but is no better than guessing one value for all (rev-vdW-DF2 was 30% off, mostly too low, and misses). Without Au and Ag r²SCAN+rVV10's error is 32%, which would miss. The 31 on bare oxides and graphite were 18% off, which passes (rev-vdW-DF2 was 29% off, and misses). The 20 prefactors of desorption were 1.5 decades off, mostly too high, which only just passes, but is no better than guessing one value for all. The 16 free-energy barriers to a first reaction on metals were 26% off, mostly too low, which misses (rev-vdW-DF2 was 26% off, mostly too low, and misses). The 14 free-energy barriers to a layer's decomposition on metals were 51% off, mostly too high, which misses, and is no better than guessing one value for all (rev-vdW-DF2 was 50% off, and misses). The worst was four times too high, in a perfect layer that left its fragments no free site, and 3 more layers gave no value. The 10 chances that a precursor reacts at a collision were 4.2 decades off, too high in 8, which misses, and is no better than guessing one value for all (rev-vdW-DF2 was 4.0 decades off, too high in 8, and misses). About half of those references are our estimates from the dose that saturates a face, whereas the calculation is for its best site. The 12 chances that H₂ or CH₄ reacts at a collision with a metal were 1.6 decades off, too high in 12, which passes (rev-vdW-DF2 was 1.0 decades off, too high in 10, and passes). The 43 full layers' densities were 27% off, which misses. On metals the outcome was right for 42 of 43 molecules that react on heating, and 18 of 27 that leave whole, which misses. Another 5 of its slowest cases hadn't ended. No rate was checked for a precursor of Mo, Ru or Hf, on a native oxide, or for any precursor on a layer.", "In r²SCAN+rVV10, 39 bound states moved by 0.02 eV on average (1% of the binding), and by 0.2 eV at most. The tops of 34 fastest reactions moved by 0.11 eV (11% of the barrier): four were lower by 0.1 to 0.5 eV, and three were higher, the worst by 0.8 and 1.2 eV. Once a slower reaction's top fell by 0.5 eV, which made it the fastest. Both searches share their potentials and their rules for sites, so they can miss the same path.", "Outside the rates, energies are electronic ones, extrapolated to no smearing, with no zero-point, thermal or entropy terms and no spin–orbit coupling. They hold for this slab and coverage, and the slab's size wasn't varied for this case.", "The face is one ideal slab, without steps, defects or impurities other than any that its description names, and it carries one such molecule in each cell.", "These are calculated steps on ideal slabs, and no forecast of whether or where a film grows, even where the methods agree. A rule that we built on such steps called 22 of 50 published cases of selective deposition rightly (44%), where always saying “no selectivity” gets 25."], "doubts": ["Some of these results are doubtful; see the notes after them."], "binding": {"value": {"quantity": "adsorption energy, which is negative where it binds. With its sign turned it's the barrier to desorption, if none lies in the way of adsorption", "eV": {"r²SCAN+rVV10": -0.87, "optB88-vdW": -0.69, "rev-vdW-DF2": -0.66, "RPBE": 1.11}, "agreement": "The slab's 3 methods with dispersion agree on the sign, and span 0.21 eV, or 24% of r²SCAN+rVV10's value. RPBE, without dispersion, has the opposite sign to r²SCAN+rVV10."}, "relaxed_poses_above_the_lowest_in_r²SCAN+rVV10_eV": "0.00 (it reacted), 0.34 (it reacted), 1.65 (it reacted), 3.79 (it reacted), 6.71, 6.76. These are the relaxations' own energies, before any search for a lower magnetic state.", "held_by": "4 bonds between its Cl and the face's W", "shortest_distances_Å": {"its Cl to the face's W": 2.79}, "states": {"the surface alone": {"bonded_neighbours_Å": {"W51": "10 W at 2.68 to 3.16", "W64": "10 W at 2.68 to 3.16"}, "bader_charges_e": {"W51": -0.06, "W64": -0.06}, "work_function_eV": 4.99, "d_band_centres_from_the_fermi_level_eV": {"W51": -0.2, "W64": -0.2}, "dipole_e_Å": 0.06}, "the free molecule": {"bonded_neighbours_Å": {"Cl66": "Si67 2.03", "Cl69": "Si67 2.03", "Cl72": "Si65 2.03"}, "bader_charges_e": {"Cl66": -0.76, "Cl69": -0.76, "Cl72": -0.76}, "homo_lumo_gap_eV": {"r²SCAN+rVV10": 6.07}}, "the bound molecule": {"bonded_neighbours_Å": {"W51": "10 W at 2.71 to 3.19, Cl72 2.79", "W64": "10 W at 2.70 to 3.20, Cl69 2.79", "Cl66": "Si67 2.06, W63 2.82", "Cl69": "Si67 2.07, W64 2.79", "Cl72": "Si65 2.07, W51 2.79"}, "bader_charges_e": {"W51": 0.05, "W64": 0.05, "Cl66": -0.8, "Cl69": -0.79, "Cl72": -0.79, "sum over the atoms from the gas": -0.29}, "work_function_eV": 3.9, "dipole_e_Å": 0.74}}, "vibrations": {"method": "r²SCAN+rVV10, harmonic, with imaginary wavenumbers written as negative", "moving_atoms": "Cl6Si2", "zero_point_energy_less_the_reactants_eV": 0.0, "wavenumbers_per_cm": [594, 560, 558, 530, 528, 420, 316, 214, 189, 188, 171, 163, 137, 129, 118, 84, 80, 73, 63, 54, 53, 39, 37, 28]}, "positions_Å": "W51 1.83 10.32 12.69; W52 0.94 12.95 12.67; W63 -0.94 10.29 12.68; W64 -1.83 12.92 12.69; Si65 1.16 11.72 16.37; Cl66 -1.65 9.82 15.36; Si67 -1.16 11.54 16.38; Cl68 -1.87 11.43 18.28; Cl69 -2.08 13.14 15.45; Cl70 1.65 13.44 15.36; Cl71 1.88 11.84 18.28; Cl72 2.09 10.12 15.46"}, "reactions": [{"sort": "scission of its Si–Cl bond", "equation": "Si₂Cl₆ → Si₂Cl₃* + Cl* + Cl* + Cl*, in which further bonds part too", "reacting_bonds": {"where_the_path's_search_began": "with the molecule's Si brought to a W atom bonded to ten W, and its Cl to a W atom bonded to ten W", "bonds_to_break": ["Si65–Cl70"], "pairs_that_the_search_drew_together": ["Si65–W52", "Cl70–W64"]}, "outcome": "One saddle was found on the path. The product has a lower form, which a learned potential found and DFT relaxed, and the way to it wasn't calculated. The reaction energy is that form's.", "doubts": ["Some of these results are doubtful; see the notes after them."], "values": [{"quantity": "barrier, from the bound molecule to the highest saddle", "eV": {"r²SCAN+rVV10": 0.12, "optB88-vdW": 0.11, "rev-vdW-DF2": 0.1, "RPBE": -0.32}, "agreement": "The slab's 3 methods with dispersion span 0.02 eV, or 17% of r²SCAN+rVV10's value. RPBE, without dispersion, has the opposite sign to r²SCAN+rVV10."}, {"quantity": "energy of the highest saddle, from the reactants apart", "eV": {"r²SCAN+rVV10": -0.75, "optB88-vdW": -0.57, "rev-vdW-DF2": -0.57, "RPBE": 0.78}, "agreement": "The slab's 3 methods with dispersion agree on the sign, and span 0.18 eV, or 24% of r²SCAN+rVV10's value. RPBE, without dispersion, has the opposite sign to r²SCAN+rVV10."}, {"quantity": "reaction energy with all the products on the surface, from the reactants apart", "eV": {"r²SCAN+rVV10": -6.22, "optB88-vdW": -5.4, "rev-vdW-DF2": -5.58, "RPBE": -3.68}, "agreement": "The slab's 3 methods with dispersion agree on the sign, and span 0.82 eV, or 13% of r²SCAN+rVV10's value. RPBE, without dispersion, has the same sign as r²SCAN+rVV10."}], "notes": ["In the potential, 7 of the 19 paths that were found reached the product with no saddle."], "states": [{"state": "the path's start", "is": "a minimum", "energy_eV": -0.82, "lengths_Å": {"Si65–Cl70": 2.06, "Si65–W52": 3.81, "Cl70–W64": 2.79}, "bonded_neighbours_Å": {"W52": "10 W at 2.70 to 3.18, Cl72 2.83", "W64": "10 W at 2.71 to 3.19, Cl70 2.79", "Si65": "Cl72 2.05, Cl70 2.06, Cl71 2.06, Si67 2.33", "Cl70": "Si65 2.06, W64 2.79"}, "bader_charges_e": {"W52": 0.04, "W64": 0.04, "Si65": 2.12, "Cl70": -0.79, "sum over the atoms from the gas": -0.14}, "loewdin_charges_e": {"W52": 0.11, "W64": 0.1, "Si65": 0.8, "Cl70": -0.11, "mean of all atoms": 0.13}, "work_function_eV": 3.96, "dipole_e_Å": 0.7, "other_bonds_since_the_reactants": "W49–Cl71 and W52–Cl72 formed"}, {"state": "the saddle", "is": "a saddle", "energy_eV": -0.75, "lengths_Å": {"Si65–Cl70": 2.07, "Si65–W52": 3.47, "Cl70–W64": 2.68}, "imaginary_wavenumber_per_cm": 119, "bonded_neighbours_Å": {"W52": "10 W at 2.71 to 3.19, Cl72 2.75", "W64": "Cl70 2.68, 10 W at 2.72 to 3.20", "Si65": "Cl72 2.07, Cl70 2.07, Cl71 2.07, Si67 2.33", "Cl70": "Si65 2.07, W64 2.68"}, "bader_charges_e": {"W52": 0.03, "W64": 0.08, "Si65": 2.15, "Cl70": -0.79, "sum over the atoms from the gas": -0.22}, "loewdin_charges_e": {"W52": 0.11, "W64": 0.12, "Si65": 0.74, "Cl70": -0.09, "mean of all atoms": 0.13}, "work_function_eV": 4.28, "dipole_e_Å": 0.5, "other_bonds_since_the_reactants": "W49–Cl71 and W52–Cl72 formed"}, {"state": "the path's end", "is": "a minimum", "energy_eV": -6.03, "lengths_Å": {"Si65–Cl70": 3.44, "Si65–W52": 2.65, "Cl70–W64": 2.62}, "bonded_neighbours_Å": {"W52": "Cl72 2.51, Si65 2.65, 10 W at 2.71 to 3.23", "W64": "Si65 2.44, Cl70 2.62, 10 W at 2.70 to 3.35", "Si65": "Si67 2.31, W64 2.44, W49 2.44, W52 2.65, W61 2.92", "Cl70": "W60 2.46, W59 2.53, W64 2.62"}, "loewdin_charges_e": {"W52": 0.23, "W64": 0.18, "Si65": -0.35, "Cl70": -0.13, "mean of all atoms": 0.13}, "work_function_eV": 4.89, "dipole_e_Å": 0.12, "other_bonds_since_the_reactants": "W49–Si65, W49–Cl71, W50–Cl71, W51–Cl72, W52–Cl72, W54–Cl71, W56–Cl72, W59–Cl70 and 3 more formed, and Si65–Cl71 and Si65–Cl72 parted"}, {"state": "the settled product", "bonded_neighbours_Å": {"W52": "Cl72 2.51, 10 W at 2.69 to 3.24, Si65 2.72", "W64": "Si65 2.47, Cl70 2.60, 10 W at 2.69 to 3.32", "Si65": "Si67 2.32, W49 2.43, W64 2.47, W52 2.72, W61 2.84", "Cl70": "W60 2.47, W59 2.53, W64 2.60"}, "loewdin_charges_e": {"W52": 0.24, "W64": 0.18, "Si65": -0.37, "Cl70": -0.13, "mean of all atoms": 0.13}, "work_function_eV": 4.99, "dipole_e_Å": 0.06}], "vibrations_at_its_top": {"method": "r²SCAN+rVV10, harmonic, with imaginary wavenumbers written as negative", "moving_atoms": "Cl6Si2", "zero_point_energy_less_the_reactants_eV": -0.01, "wavenumbers_per_cm": [593, 592, 570, 531, 526, 400, 311, 200, 199, 160, 157, 151, 142, 138, 115, 97, 95, 60, 55, 54, 19, 18, 16, -113]}, "positions_Å": {"the saddle": "W49 3.66 5.18 12.70; W52 4.56 2.58 12.68; W64 1.81 2.57 12.70; Si65 3.39 3.42 15.84; Cl66 1.83 4.55 18.84; Si67 3.38 3.42 18.17; Cl68 3.19 1.51 18.84; Cl69 5.14 4.21 18.84; Cl70 1.55 2.57 15.37; Cl71 3.57 5.43 15.37; Cl72 5.03 2.25 15.37", "the settled product": "W49 3.71 5.22 12.62; W50 2.72 7.78 12.68; W51 5.41 0.03 12.68; W52 4.48 2.62 12.76; W54 5.54 7.71 12.65; W55 8.23 -0.03 12.64; W56 7.29 2.55 12.67; W59 0.03 -0.03 12.64; W60 -1.00 2.60 12.66; W61 0.94 5.17 12.71; W64 1.79 2.50 12.70; Si65 2.79 3.93 14.46; Cl66 0.97 4.08 17.57; Si67 2.75 3.54 16.74; Cl68 3.03 1.54 17.09; Cl69 4.25 4.56 17.69; Cl70 0.22 1.61 14.56; Cl71 7.90 -1.69 14.57; Cl72 5.88 1.66 14.60"}, "notes_on_the_results": {"doubts": ["By the path's end, W49–Si65, W49–Cl71, W50–Cl71, W51–Cl72, W52–Cl72, W54–Cl71, W56–Cl72, W61–Si65 and 1 more formed, and Si65–Cl71 and Si65–Cl72 parted too. The energies include that."]}}, {"sort": "scission of its Si–SiCl₃ bond", "equation": "Si₂Cl₆ → SiCl₃* + SiCl₃*", "reacting_bonds": {"where_the_product's_search_began": "with the molecule's Si brought to a W atom bonded to ten W, and its Si to a W atom bonded to ten W", "bonds_to_break": ["Si65–Si67"], "pairs_that_the_search_drew_together": ["Si65–W52", "Si67–W53"]}, "outcome": "No path for this step was found, so the barrier is unknown. The search ended thus: “The search hadn't ended after 540 DFT calculations.” The product is the lowest that a separate search with the potential found, relaxed by DFT.", "values": [{"quantity": "reaction energy with all the products on the surface, from the reactants apart", "eV": {"r²SCAN+rVV10": -4.35, "optB88-vdW": -3.84, "rev-vdW-DF2": -3.97, "RPBE": -1.86}, "agreement": "The slab's 3 methods with dispersion agree on the sign, and span 0.51 eV, or 12% of r²SCAN+rVV10's value. RPBE, without dispersion, has the same sign as r²SCAN+rVV10."}], "states": [{"state": "the surface after the step", "is": "a minimum", "energy_eV": -4.35, "lengths_Å": {"Si65–Si67": 3.92, "Si65–W52": 2.96, "Si67–W53": 2.44}, "bonded_neighbours_Å": {"W52": "Cl70 2.58, 10 W at 2.73 to 3.18", "W53": "Si67 2.44, 10 W at 2.69 to 3.18", "Si65": "Cl72 2.07, Cl71 2.23, Cl70 2.23, W56 2.44", "Si67": "Cl66 2.07, Cl69 2.23, Cl68 2.23, W53 2.44"}, "bader_charges_e": {"W52": 0.22, "W53": 0.01, "Si65": 1.53, "Si67": 1.53, "sum over the atoms from the gas": -1.33}, "work_function_eV": 5.09, "dipole_e_Å": -0.01, "other_bonds_since_the_reactants": "W51–Cl71, W52–Cl70, W56–Si65, W57–Cl68 and W58–Cl69 formed"}]}, {"sort": "a reaction in which its Cl–Si bond parts", "equation": "Si₂Cl₆ → Si₂Cl₅* + Cl*", "reacting_bonds": {"where_the_path's_search_began": "as in a pose that reacted while it was relaxed", "bonds_to_break": ["Cl66–Si67"], "pairs_that_the_search_drew_together": ["Si67–W64", "Cl66–W63"], "bonds_free_to_break_or_stay": ["Si65–Cl72", "Si65–Si67", "Si65–Cl70"]}, "outcome": "One saddle was found on the path.", "values": [{"quantity": "barrier, from the bound molecule to the highest saddle", "eV": {"r²SCAN+rVV10": 0.16, "optB88-vdW": 0.18, "rev-vdW-DF2": 0.13, "RPBE": 0.27}, "agreement": "The slab's 3 methods with dispersion span 0.05 eV, or 31% of r²SCAN+rVV10's value."}, {"quantity": "energy of the highest saddle, from the reactants apart", "eV": {"r²SCAN+rVV10": -0.71, "optB88-vdW": -0.5, "rev-vdW-DF2": -0.53, "RPBE": 1.38}, "agreement": "The slab's 3 methods with dispersion agree on the sign, and span 0.21 eV, or 30% of r²SCAN+rVV10's value. RPBE, without dispersion, has the opposite sign to r²SCAN+rVV10."}, {"quantity": "reaction energy with all the products on the surface, from the reactants apart", "eV": {"r²SCAN+rVV10": -3.98, "optB88-vdW": -3.51, "rev-vdW-DF2": -3.61, "RPBE": -1.5}, "agreement": "The slab's 3 methods with dispersion agree on the sign, and span 0.47 eV, or 12% of r²SCAN+rVV10's value. RPBE, without dispersion, has the same sign as r²SCAN+rVV10."}], "states": [{"state": "the saddle", "is": "a saddle", "energy_eV": -0.71, "lengths_Å": {"Cl66–Si67": 2.09, "Si67–W64": 3.49, "Cl66–W63": 2.69, "Si65–Cl72": 2.08, "Si65–Si67": 2.32, "Si65–Cl70": 2.07}, "imaginary_wavenumber_per_cm": 132, "bonded_neighbours_Å": {"W63": "Cl66 2.69, 10 W at 2.71 to 3.29", "W64": "Cl69 2.64, 10 W at 2.73 to 3.20", "Si65": "Cl71 2.03, Cl70 2.07, Cl72 2.08, Si67 2.32", "Cl66": "Si67 2.09, W63 2.69", "Si67": "Cl68 2.08, Cl66 2.09, Cl69 2.10, Si65 2.32", "Cl70": "Si65 2.07, W52 2.75", "Cl72": "Si65 2.08, W51 2.70"}, "bader_charges_e": {"W63": 0.04, "W64": 0.09, "Si65": 2.1, "Cl66": -0.79, "Si67": 2.08, "Cl70": -0.8, "Cl72": -0.79, "sum over the atoms from the gas": -0.49}, "work_function_eV": 4.28, "dipole_e_Å": 0.51, "other_bonds_since_the_reactants": "W51–Cl72, W52–Cl70 and W64–Cl69 formed"}, {"state": "the path's end", "is": "a minimum", "energy_eV": -3.98, "lengths_Å": {"Cl66–Si67": 4.09, "Si67–W64": 2.97, "Cl66–W63": 3.99, "Si65–Cl72": 2.11, "Si65–Si67": 2.37, "Si65–Cl70": 2.12}, "bonded_neighbours_Å": {"W63": "Si67 2.43, 10 W at 2.70 to 3.22", "W64": "Cl69 2.59, 10 W at 2.71 to 3.19", "Si65": "Cl71 2.04, Cl72 2.11, Cl70 2.12, Si67 2.37", "Cl66": "W58 2.49, W62 2.58, W57 2.58", "Si67": "Cl68 2.08, Cl69 2.23, Si65 2.37, W63 2.43, W59 3.16", "Cl70": "Si65 2.12, W52 2.65", "Cl72": "Si65 2.11, W51 2.69"}, "bader_charges_e": {"W63": -0.01, "W64": 0.19, "Si65": 1.74, "Cl66": -0.64, "Si67": 1.32, "Cl70": -0.77, "Cl72": -0.77, "sum over the atoms from the gas": -1.36}, "work_function_eV": 4.63, "dipole_e_Å": 0.29, "other_bonds_since_the_reactants": "W51–Cl72, W52–Cl70, W57–Cl66, W58–Cl66, W59–Si67, W62–Cl66, W63–Si67 and W64–Cl69 formed"}]}], "rates": {"about": "Rates are by transition-state theory, from each named method's energies on r²SCAN+rVV10's structures, with a value for each temperature. The spread is the range of the methods' logarithms. rev-vdW-DF2 and optB88-vdW are close kin, so their agreement shows little. Gases are ideal, with their translation, rigid rotation, symmetry number and spin. Calculated vibrations are r²SCAN+rVV10's harmonic ones, of the whole molecule and of the surface's light atoms that it engages. A small imaginary one counts as real, and any under 50 cm⁻¹ is raised to that. Estimated vibrations come from a rule of ours, which turns a gas's rigid motions into soft vibrations and is fitted to calculated ones, so their prefactors are only typical ones. On 919 calculated states, most of them outside that fit, it misses the free energy's thermal part by 12% on average (about 13-fold in a rate at 280 °C), and by far more with bulky ligands, so it's shifted to match a like calculated state where there is one. Every site is taken to cover 0.2 nm², to match the calculated one, to ignore its neighbours and to trap each molecule that strikes it while it's empty. Desorption follows from that by detailed balance. “At once” marks a constant over kT/h, about 10¹³ s⁻¹, where this theory fails and no spread is given. A reaction's rate is how fast an unreacted site is converted for good, if that were its only reaction. A product can fall back until its by-product leaves, or until a further step uses it up, which is assumed to take a second. Only the time that a site spends unreacted is counted, so a rate can exceed that step's. The rate includes the wait for a molecule, so it can't exceed the collisions, and methods that all reach that limit may still differ on the barrier. Tunnelling, other conformers and a weakly bound molecule's free gliding are left out, so the spread isn't the whole error. These are single steps on an ideal face, and not rates of growth.", "celsius": [150, 250, 350, 450], "gas_pressure_Pa": 10, "log10_collisions_with_a_site_per_second": [4.2, 4.1, 4.1, 4.1], "the_whole_molecule": {"vibrations": "calculated", "entropy_of_adsorption_J_per_mol_K_at_250_C_and_1_bar": -175, "desorption": {"log10_prefactor_per_second_at_250_C": 17.1, "arrhenius_activation_energy_eV_at_250_C": {"r²SCAN+rVV10": 0.76, "rev-vdW-DF2": 0.56, "optB88-vdW": 0.58}, "log10_rate_constant_per_second": {"r²SCAN+rVV10": [7.9, 9.7, 10.9, 11.7], "rev-vdW-DF2": [10.4, 11.7, 12.5, 13.1], "optB88-vdW": [10.1, 11.4, 12.3, 12.9], "spread": [2.5, 2.0, 1.6, 1.4]}}, "log10_share_of_sites_taken_if_it_did_not_react": {"r²SCAN+rVV10": [-3.7, -5.5, -6.7, -7.6], "rev-vdW-DF2": [-6.2, -7.5, -8.4, -9.0], "optB88-vdW": [-5.9, -7.3, -8.2, -8.9], "spread": [2.5, 2.0, 1.7, 1.4]}}, "reactions": [{"equation": "Si₂Cl₆ → Si₂Cl₃* + Cl* + Cl* + Cl*, in which further bonds part too", "vibrations": "calculated", "over_its_transition_state_from_the_bound_molecule": {"log10_prefactor_per_second_at_250_C": 12.3, "arrhenius_activation_energy_eV_at_250_C": {"r²SCAN+rVV10": 0.12, "rev-vdW-DF2": 0.1, "optB88-vdW": 0.11}, "log10_rate_constant_per_second": {"r²SCAN+rVV10": [10.9, 11.1, 11.3, 11.5], "rev-vdW-DF2": [11.2, 11.4, 11.5, 11.7], "optB88-vdW": [11.0, 11.2, 11.4, 11.5], "spread": [0.3, 0.3, 0.2, 0.2]}}, "log10_reverse_rate_constant_per_second": {"r²SCAN+rVV10": [-51.5, -39.0, -30.6, -24.4], "rev-vdW-DF2": [-46.0, -34.6, -26.8, -21.2], "optB88-vdW": [-43.8, -32.8, -25.3, -19.9], "spread": [7.7, 6.2, 5.3, 4.5]}, "log10_chance_that_a_colliding_molecule_reacts_before_it_leaves": {"r²SCAN+rVV10": [0.0, 0.0, -0.1, -0.4], "rev-vdW-DF2": [-0.1, -0.5, -1.0, -1.5], "optB88-vdW": [-0.1, -0.4, -1.0, -1.4], "spread": [0.1, 0.5, 0.9, 1.1]}, "log10_rate_per_site_per_second_if_it_were_the_only_reaction": {"r²SCAN+rVV10": [4.2, 4.1, 4.0, 3.7], "rev-vdW-DF2": [4.1, 3.7, 3.1, 2.6], "optB88-vdW": [4.1, 3.7, 3.1, 2.7], "spread": [0.1, 0.4, 0.9, 1.1]}}, {"equation": "Si₂Cl₆ → SiCl₃* + SiCl₃*", "note": "No path was found, so it has no rate."}, {"equation": "Si₂Cl₆ → Si₂Cl₅* + Cl*", "vibrations": "calculated and estimated", "over_its_transition_state_from_the_bound_molecule": {"log10_prefactor_per_second_at_250_C": 12.3, "log10_rate_constant_per_second": {"r²SCAN+rVV10": [10.5, 10.8, 11.1, 11.2], "rev-vdW-DF2": [10.8, 11.1, 11.3, 11.4], "optB88-vdW": [10.1, 10.5, 10.8, 11.0], "spread": [0.7, 0.6, 0.5, 0.4]}}, "log10_rate_per_site_per_second_if_it_were_the_only_reaction": {"r²SCAN+rVV10": [4.2, 4.1, 3.9, 3.5], "rev-vdW-DF2": [4.0, 3.4, 2.8, 2.4], "optB88-vdW": [3.9, 3.2, 2.6, 2.2], "spread": [0.3, 0.9, 1.3, 1.3]}}]}, "notes_on_the_results": {"doubts": ["The search for poses also met a reacted state (Si₂Cl₆ → SiCl* + Cl* + SiCl₂* + Cl* + Cl*) at about -7.5 eV in r²SCAN+rVV10, below the bound molecule and every product on the surface that is given. No path to it is given, so the molecule may be held more firmly than these values and rates suggest."]}, "run_times": ["placing of the adsorbate's starts, by geometry alone: 2 s on 4 vCPUs (AMD EPYC).", "relaxations with a learned potential, and not DFT, 2 runs (72 atoms): 2 to 18 s each on one shared H100.", "anneals by molecular dynamics, and relaxations with a learned potential, and not DFT, 4 runs (72 atoms): 55 to 77 s each on one shared H100.", "search for poses with the learned potential PET-MAD-S 1.6.0 and D3 (72 atoms): 665 s on 16 vCPUs (AMD EPYC).", "r²SCAN+rVV10 relaxation, with the learned potential PET-MAD choosing the steps, 10 runs (64 to 72 atoms): 89 to 1,343 s each on 16 vCPUs (AMD EPYC, Intel Xeon).", "r²SCAN+rVV10 single point, with a search for lower electronic states, 11 runs (64 to 72 atoms): 482 to 1,333 s each on 16 vCPUs (AMD EPYC, Intel Xeon).", "r²SCAN+rVV10 relaxation of a molecule in the DFT code, with the learned potential PET-MAD choosing the steps (8 atoms): 31 s on 8 vCPUs (AMD EPYC).", "r²SCAN+rVV10 single point of a molecule in the DFT code, with a search for lower electronic states (8 atoms): 22 s on 8 vCPUs (AMD EPYC).", "search for the step's paths with the learned potential PET-MAD and D3(BJ), 2 runs (72 atoms): 1,573 to 1,943 s each on 16 vCPUs (AMD EPYC, Intel Xeon).", "r²SCAN+rVV10 search for saddles and their ends in the DFT code, with the learned potential PET-MAD choosing the steps, 3 runs (72 atoms): 3,569 to 13,281 s each on 32 vCPUs (AMD EPYC, Intel Xeon).", "rev-vdW-DF2 single point, with a search for lower electronic states, 3 runs (64 to 72 atoms): 253 to 426 s each on 16 vCPUs (AMD EPYC).", "optB88-vdW single point, with a search for lower electronic states, 3 runs (64 to 72 atoms): 291 to 404 s each on 16 vCPUs (AMD EPYC).", "RPBE single point, with a search for lower electronic states, 3 runs (64 to 72 atoms): 242 to 311 s each on 16 vCPUs (AMD EPYC).", "rev-vdW-DF2 single point of a molecule in the DFT code, with a search for lower electronic states (8 atoms): 18 s on 8 vCPUs (AMD EPYC).", "optB88-vdW single point of a molecule in the DFT code, with a search for lower electronic states (8 atoms): 20 s on 8 vCPUs (AMD EPYC).", "RPBE single point of a molecule in the DFT code, with a search for lower electronic states (8 atoms): 24 s on 8 vCPUs (Intel Xeon).", "rev-vdW-DF2 single points on 3 structures in the DFT code, with a search for lower electronic states, 2 runs (72 atoms): 878 to 1,081 s each on 16 vCPUs (AMD EPYC).", "optB88-vdW single points on 3 structures in the DFT code, with a search for lower electronic states, 2 runs (72 atoms): 1,730 to 1,742 s each on 16 vCPUs (Intel Xeon).", "RPBE single points on 3 structures in the DFT code, with a search for lower electronic states, 2 runs (72 atoms): 902 to 1,066 s each on 16 vCPUs (AMD EPYC).", "search for the lowest product with the learned potential PET-MAD and D3(BJ) (72 atoms): 192 s on 16 vCPUs (Intel Xeon).", "r²SCAN+rVV10 force constants by finite differences in the DFT code, 4 runs (72 atoms): 1,583 to 3,099 s each on 16 vCPUs (AMD EPYC, Intel Xeon).", "r²SCAN+rVV10 force constants by finite differences in the DFT code (8 atoms): 174 s on 8 vCPUs (AMD EPYC)."]}